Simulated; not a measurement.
{"formula": "KCuZrCl6", "space_group": "P-31c", "property": "band gap", "method": {"name": "HSE06, without phonons or spin–orbit coupling, but for the values that name the coupling", "program": "dft", "known_error": "In our tests on nine compounds of Cu with an early transition metal, HSE06 was usually too wide, by 0.3 eV on average, and in two such oxides of Ag it was within 0.25."}, "notes": ["The remaining notes are on the crystal's structure and ground state.", "r²SCAN binds monovalent Cu in halides too weakly against divalent Cu and the metal, by 0.3 to 0.5 eV for each Cu atom in our tests against measurement. So it makes the real CuCl, CuBr and CuI unstable, and halides with less Cu too stable."], "structure": {"cell": {"a": 6.447, "c": 13.546}, "sites": [["K", "2b", 0, 0, 0], ["Cu", "2c", "1/3", "2/3", 0.25], ["Zr", "2d", "2/3", "1/3", 0.25], ["Cl", "12i", 0.0045, 0.3692, 0.6444]], "relaxed_in": "r²SCAN+rVV10", "starting_structure": "a calculated one from the Alexandria database"}, "values": {"band_gap_eV": 2.64, "gap_type": "direct", "valence_top_at": "Γ", "conduction_bottom_at": "Γ", "least_direct_gap_eV": 2.64, "band_gap_with_spin_orbit_eV": 2.61}, "ground_state": {"method": "r²SCAN+rVV10", "program": "dft", "energy_above_hull_meV_per_atom": 55, "band_gap_eV": 1.2, "magnetic_order": "none"}, "notes_on_the_results": {"notes": ["The gap with spin–orbit coupling is HSE06's, less the 0.03 eV that the coupling takes from the gap in r²SCAN on this structure."]}, "run_times": {"this_property": ["HSE06 single point with band energies (18 atoms, 48 k-points, bands at 4 k-points): 76 s on 16 vCPUs (Intel Xeon).", "r²SCAN single point, 2 runs (18 atoms): 6 s (32 k-points) and 11 s (108 k-points) on 4 vCPUs (AMD EPYC).", "r²SCAN single point with band energies (18 atoms, 32 k-points, bands at 38 k-points): 6 s on 16 vCPUs (AMD EPYC).", "r²SCAN single point with band energies (18 atoms, 32 k-points, bands at 15 k-points): 8 s on 4 vCPUs (AMD EPYC).", "r²SCAN+SOC single point with band energies (18 atoms, 32 k-points, with a search for the band edges over many further k-points): 8 s on 16 vCPUs (AMD EPYC).", "Together these used 26 vCPU-minutes.", "Of these, the runs added for a study of the band edges with spin–orbit coupling (methods run: r²SCAN, r²SCAN+SOC) used 5.4 vCPU-minutes.", "A calculation may also rest on runs that weren't added for it."]}}